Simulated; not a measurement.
{"formula": "FrMnHP3O10", "space_group": "C2", "property": "orbital make-up of the electronic states", "method": {"name": "r²SCAN+U (U = 1.7 eV on Mn), with Löwdin's projections of the states", "program": "our DFT code", "known_error": "In our tests on eleven compounds of Cr to Ni, VASP's U, which acts on other orbitals than our DFT code's, gave the d states 1 to 9 points more of the valence edge, in one made the lowest empty state another band's, and moved the d states' centre up by up to 0.4 eV and the anion's p down by up to 0.6 in the five where those were compared, while another choice of orbitals often changes a share by 10 to 60% of itself."}, "notes": ["Our DFT code projects the states on free atoms' orbitals, made orthogonal by Löwdin's method, and our own script averages over energy, so counts and shares are approximate.", "A shell's centre is the mean energy of the middle 80% of its filled states, over all its element's atoms, and its marks are the means around their 10% and 90% points. Its count includes its share of the bonds, so a formally empty shell has one too.", "What a shell has below the lowest energy that is counted, as in the 2s bands of N, O and F, is left out, so its count can be short.", "Energies are from the valence-band top, and states are counted down to −12 eV. A shell may have gaps between its marks, so its centre is a mean and needn't be a level. Weight in a distant band can pull a mark far out, and the centre too.", "The U lowers the filled states of the shell that it acts on and raises the empty ones, so these figures depend on its size.", "The shares of the highest filled and the lowest empty state are means over any states that are degenerate with them. Those within 0.3 eV can differ, since a flatter band nearby can outweigh that state.", "The rest of the states lies in shells that aren't named, such as most elements' outer s, or in no orbital, as between the atoms. Most metals' empty p shells aren't projected on, so their neighbours' counts and shares take in part of that weight.", "The values leave out spin–orbit coupling.", "The remaining notes are on the crystal's structure and ground state.", "Nearly all the compounds of Fr from which the hull is built are copies of like elements' compounds, so a missing competing phase is likelier than usual.", "In our tests on oxides, the gap in r²SCAN with a U missed measured ones by 0.5 eV on average, and was about as often too wide as too narrow.", "r²SCAN+U can choose the wrong magnetic order, or give one to a crystal that really has none."], "caution": "The crystal's structure or ground state is in some doubt; see the notes after the results.", "values": {"filled_shells": {"Mn 3d": {"electrons_per_atom": 4.8, "centre_eV": -3.53, "lower_mark_eV": -6.3, "upper_mark_eV": -0.8}, "H 1s": {"electrons_per_atom": 0.4, "centre_eV": -8.01, "lower_mark_eV": -10.0, "upper_mark_eV": -5.7}, "P 3p": {"electrons_per_atom": 1.1, "centre_eV": -6.08, "lower_mark_eV": -9.9, "upper_mark_eV": -2.6}, "O 2p": {"electrons_per_atom": 5.0, "centre_eV": -3.59, "lower_mark_eV": -7.6, "upper_mark_eV": -1.2}}, "shares_within_0.3_eV_of_the_valence_band_top_percent": {"O 2p": 52, "Mn 3d": 41, "P 3p": 1, "the rest": 6}, "shares_within_0.3_eV_of_the_conduction_band_bottom_percent": {"Mn 3d": 64, "O 2p": 22, "P 3p": 2, "the rest": 12}, "shares_of_the_highest_filled_state_percent": {"O 2p": 53, "Mn 3d": 40, "P 3p": 1, "the rest": 6}, "shares_of_the_lowest_empty_state_percent": {"Mn 3d": 67, "O 2p": 17, "P 3p": 3, "the rest": 13}}, "structure": {"cell": {"a": 8.956, "b": 8.748, "c": 6.576, "beta": 113.01}, "sites": [["Fr", "2a", 0, 0, 0], ["Mn", "2b", 0, 0.3339, 0.5], ["H", "2b", 0, 0.7456, 0.5], ["P", "2a", 0, 0.4345, 0], ["P", "4c", 0.1765, 0.6159, 0.39], ["O", "4c", 0.0509, 0.7406, 0.357], ["O", "4c", 0.0648, 0.3478, 0.8571], ["O", "4c", 0.1419, 0.5483, 0.1473], ["O", "4c", 0.1502, 0.1699, 0.5247], ["O", "4c", 0.1637, 0.4855, 0.5363]], "relaxed_in": "r²SCAN+U (U = 1.7 eV on Mn)", "starting_structure": "a guess, made by putting other elements into another crystal's structure, with its cell estimated from like compounds, by learned potentials and a fit to DFT's volumes"}, "ground_state": {"method": "r²SCAN+U", "program": "our DFT code", "energy_above_hull_meV_per_atom": 0, "magnetic_order": "antiferromagnetic"}, "notes_on_the_results": {"notes": ["The remaining notes are on the crystal's structure and ground state.", "The electrons with a U may settle in several states, and this is the lowest that a search found in this cell."]}, "run_times": {"this_property": ["Our DFT code, r²SCAN+U single point with density of states (32 atoms, 48 k-points, 405-point k-mesh for the density of states, spin-polarised): 1.9 min on 16 vCPUs (AMD EPYC)."]}}